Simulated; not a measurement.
{"formula": "Cs3Pr2YSe6", "space_group": "C2/m", "property": "effective masses", "method": {"name": "r²SCAN+rVV10 without spin–orbit coupling or phonons, as the bare bands' conductivity masses, averaged over each edge's carriers at 300 K", "program": "Our DFT code and BoltzTraP2 26.3.1", "known_error": "We have no test with 4f electrons in the core, and in our tests against HSE06 with spin–orbit coupling, r²SCAN's mean masses were 8% off for the electrons of 12 semiconductors and 13% off for the holes of nine, which were mostly too light."}, "notes": ["A carrier's mass is the harmonic mean over directions.", "The distance to the next band is the least at one k-point, among the states within 0.1 eV of the edge.", "Real 4f levels, which are left out, can lie within the gap, and then take the place of a band edge.", "Coordinates of k are in the reciprocal axes of the conventional cell.", "The remaining notes are on the crystal's structure and ground state.", "Pr is calculated as trivalent, with its 4f electrons held in the core, so their moment and levels are left out. Its PAW file is pslibrary's, regenerated with an added f projector that was set by agreement with VASP.", "The gap in r²SCAN+rVV10 is usually too narrow, but the 4f levels that are left out, above all Pr's and Tb's, can really lie inside a wide gap, and make the real one narrower still."], "structure": {"cell": {"a": 7.498, "b": 12.987, "c": 8.704, "beta": 106.7}, "sites": [["Cs", "2a", 0, 0, 0], ["Cs", "4g", 0, 0.3308, 0], ["Pr", "4h", 0, 0.1665, 0.5], ["Y", "2d", 0, 0.5, 0.5], ["Se", "4i", 0.2404, 0, 0.6922], ["Se", "8j", 0.2255, 0.3382, 0.691]], "relaxed_in": "r²SCAN+rVV10", "starting_structure": "a calculated one from the Alexandria database"}, "values": {"electron_mass_mₑ": 0.5, "electron_masses_by_direction_mₑ": {"along b": 0.46, "along a": 0.46, "normal to the ab plane": 0.61}, "electron_density_of_states_mass_mₑ": 1.2, "effective_density_of_conduction_states_at_300_K_per_cm3": 3.4e+19, "conduction_bottom_at": "zone-boundary point k = (0, 1, 0)", "distance_to_the_next_conduction_band_eV": 0.45, "hole_mass_mₑ": 0.84, "hole_masses_by_direction_mₑ": {"along a": 0.61, "along b": 0.61, "normal to the ab plane": 3.6}, "hole_density_of_states_mass_mₑ": 1.5, "effective_density_of_valence_states_at_300_K_per_cm3": 4.7e+19, "valence_top_at": "Γ", "distance_to_the_next_valence_band_eV": 0.0}, "ground_state": {"method": "r²SCAN+rVV10", "program": "our DFT code", "energy_above_hull_meV_per_atom": 5, "magnetic_order_without_4f_moments": "none"}, "notes_on_the_results": {"notes": ["Two bands meet at the valence top, to within 5 meV."]}, "run_times": {"this_property": ["Our DFT code, r²SCAN+rVV10 single point with band energies, 6 runs (12 atoms, 3×3×3 k-mesh): from 13 s (bands at 320 k-points) to 40 s (bands at 298 k-points) on 16 vCPUs, summing to 2.3 min.", "BoltzTraP2, band interpolation and Boltzmann transport (12 atoms, 6 bands, 644 irreducible k-points): 18 s on 4 vCPUs (AMD EPYC).", "Together these used 39 vCPU-minutes."]}}